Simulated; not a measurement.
{"formula": "Hf3ZrS8", "space_group": "R-3m", "property": "point defect", "of": {"defect": "N on S's site", "site": ["S", "18h", 0.1653, 0.8347, 0.0868]}, "method": {"name": "HSE06 supercell at one k-point, with the atoms held where r²SCAN+rVV10 left them after a search in PBEsol, and corrected for its size", "program": "VASP 6.6.1, with our DFT code for the band gap and the permittivities, and pydefect 0.10.1 for the correction"}, "notes": ["VASP then ran HSE06 on three of the defect's structures and on the perfect cell, with the atoms held. Those are the states that were stable in r²SCAN or might become so, and the hybrid hasn't tested any other charge. The valence-band top is the perfect cell's highest level, moved by r²SCAN's step from its k-point to the true top, and the gap of 1.7 eV is HSE06's by our DFT code. These values leave out spin–orbit coupling, which hardly changes the ground state's gap.", "Only the nearest neighbours are listed, so longer bonds may be left out.", "The remaining notes are on the crystal's structure and ground state.", "The gap in r²SCAN+rVV10 is typically 20 to 30% too narrow, by our tests."], "caution": "Some of these results are doubtful; see the notes after them.", "structure": {"cell": {"a": 7.289, "c": 18.011}, "sites": [["Hf", "9d", 0.5, 0, 0.5], ["Zr", "3b", 0, 0, 0.5], ["S", "6c", 0, 0, 0.2463], ["S", "18h", 0.1653, 0.8347, 0.0868]], "relaxed_in": "r²SCAN+rVV10", "starting_structure": "a calculated one from the Alexandria database"}, "values": {"host_band_gap_eV": 1.7, "stable_charges": [1, -1], "further_charges_may_be_stable": true, "transition_levels": [{"charges": "+1/-1", "above_valence_band_eV": 0.11, "below_conduction_band_eV": 1.59}]}, "ground_state": {"method": "r²SCAN+rVV10", "program": "our DFT code", "energy_above_hull_meV_per_atom": 8, "magnetic_order": "none"}, "notes_on_the_results": {"notes": ["Charges from +1 to −1 were calculated, in a supercell of 48 atoms whose images lie 10.3 Å apart. There, at one mean-value k-point, away from Γ, VASP relaxed ten defect structures with PBEsol, and then, with r²SCAN+rVV10, the best at each charge that the defect held. A relaxation stops, often at its first step in the second functional, once it is predicted to gain under 4 meV more in the first or 8 meV in the second, and that gain is counted. One that runs out of steps may have up to 50 meV left. The size correction (after Kumagai and Oba) uses a static permittivity of 5 to 38 by axis. Of two sites it is on the one that is lowest at a charge of −1, by 0.03 eV in PBEsol. Its other charges were started only there, and on another site its levels may differ.", "As the Fermi level rises through the gap, the defect's charge goes from +1 to −1. (+1/−1) lies 0.11 eV above the valence-band top and 1.59 eV below the conduction-band bottom. It takes more than one electron at once, but there the charge 0 lies 0.08 eV higher by a hydrogen-like estimate, so near that a negative U isn't shown.", "Counting from the valence-band top, the study from r²SCAN+rVV10's energies, in the same gap, has (0/−1) shallow, about 0.029 eV from the valence-band top by a hydrogen-like model.", "At a charge of −1, it has 2 Hf at 2.04 Å and 1 Zr at 2.05 Å, where S had 2 Hf at 2.54 Å and 1 Zr at 2.56 Å, and lies 0.7 Å off the site. At a charge of +1, it has 1 S at 1.85 Å, 2 Hf at 2.11 Å and 1 Zr at 2.44 Å, where S had 2 Hf at 2.54 Å and 1 Zr at 2.56 Å, and lies 1.4 Å off the site.", "In HSE06 some of the charge is in a band at a charge of 0, so that state is left out.", "These further numbers aren't settled. A state at a charge of 0 isn't counted, since some of the charge is in a band. If it is counted, then by HSE06's own states, at +1, 0 and −1, (+1/0) lies 0.08 eV above the valence-band top, and (0/−1) lies 0.13 eV above the valence-band top. The energy of so spread a hole depends on the cell. At its one k-point, the perfect crystal's highest filled level lies 0.07 eV below the valence-band top, and the hole gains up to 0.12 eV by exchange with itself.", "A charge of 0 came out stable in r²SCAN, and here its energy is only an estimate, so the level that skips it may be false.", "The level (+1/−1) lies so near the valence-band top that the charge +1 may not be stable."], "on_the_method": {"known_error": "Only two deep acceptors' levels were checked, which were 0.06 and 0.13 eV deeper than measured."}}, "run_times": {"this_property": ["Our DFT code, r²SCAN single point, 2 runs (12 atoms): 9 s (50 k-points) and 12 s (5×5×5 k-mesh) on 4 vCPUs (AMD EPYC).", "Our DFT code, r²SCAN single point with band energies, 2 runs (12 atoms, 50 k-points): 11 s (bands at 11 k-points) and 16 s (bands at 33 k-points) on 4 vCPUs (AMD EPYC).", "Our DFT code, HSE06 single point with band energies (12 atoms, 4×4×4 k-mesh, bands at 1 k-point): 67 s on 16 vCPUs (AMD EPYC).", "Our DFT code, r²SCAN single point with band energies (12 atoms, 4×4×4 k-mesh, bands at 4 k-points): 7 s on 4 vCPUs (AMD EPYC).", "Our DFT code, r²SCAN DFPT Γ-point phonons, permittivity and Born charges with their ground state (12 atoms, 108 k-points, 6×6×6 k-mesh for the density and further k-points of its own for the field's response): 78 s on 16 vCPUs (AMD EPYC).", "pydefect, finite-size charge corrections, 16 runs: 2 to 3 s each on 4 vCPUs (AMD EPYC), summing to 40 s.", "Its runs, timed or not, include those on the perfect crystal, and the semilocal search for the defect's structures."]}}